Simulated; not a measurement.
{"formula": "Y2Pt3GeSi4", "space_group": "P-4m2", "property": "plasma frequency and Fermi velocity", "method": {"name": "r²SCAN", "program": "The DFT code and BoltzTraP2 26.3.1", "known_error": "In our tests on 28 metals, its plasma frequencies missed the measured ones by 13% in the median and were mostly too high, most of all in the magnets Fe and FeSn, at 1.7 and 2.6 times the measured."}, "notes": ["BoltzTraP2 interpolated the bands from 1904 irreducible k-points. The sums over the Fermi surface are at 300 K, without spin–orbit coupling. The plasma frequency is Drude's, unscreened. All electrons are taken to have one mean free path λ, which isn't calculated. Correlations that make electrons heavier are left out."], "values": {"plasma_frequency_eV": 4.15, "rms_fermi_velocity_1e5_m_per_s": 6.45, "resistivity_times_mean_free_path_1e-16_ohm_m2": 19.8, "lowest_plasma_frequency_eV": 2.73, "highest_plasma_frequency_eV": 4.7, "resistivity_times_mean_free_path_along_best_axis_1e-16_ohm_m2": 15.9, "resistivity_times_mean_free_path_along_worst_axis_1e-16_ohm_m2": 38.0}, "structure": {"cell": {"a": 4.226, "c": 9.751}, "sites": [["Y", "2g", 0, 0.5, 0.2537], ["Pt", "1a", 0, 0, 0], ["Pt", "2g", 0, 0.5, 0.6221], ["Ge", "1b", 0.5, 0.5, 0], ["Si", "1c", 0.5, 0.5, 0.5], ["Si", "1d", 0, 0, 0.5], ["Si", "2g", 0, 0.5, 0.8631]], "relaxed_in": "r²SCAN", "starting_structure": "a calculated one from the Alexandria database"}, "ground_state": {"method": "r²SCAN", "program": "dft", "energy_above_hull_meV_per_atom": 49, "magnetic_order": "none"}, "notes_on_the_results": {"notes": ["The plasma frequency is 4.70 eV in the ab plane and 2.73 along c, with a root mean square of 4.15. On their own k-mesh, these sums have 0.28 states per eV and atom at the Fermi level.", "The resistivity times λ is 15.9 × 10⁻¹⁶ Ω m² in the ab plane and 38.0 along c, with a harmonic mean of 19.8."]}, "run_times": {"this_property": ["r²SCAN single point with band energies (10 atoms, 256 k-points, bands at 56 k-points): 24 s on 4 vCPUs (AMD EPYC).", "r²SCAN single point with band energies, 9 runs (10 atoms, 256 k-points): from 12 s (bands at 300 k-points) to 31 s (bands at 952 k-points) on 16 vCPUs (AMD EPYC), summing to 3.3 min.", "BoltzTraP2, band interpolation and Boltzmann transport, 5 runs (10 atoms, 4 bands): from 4 s (56 irreducible k-points) to 21 s (1,904 irreducible k-points) on 4 vCPUs (Intel Xeon), summing to 40 s.", "Together these used 57 vCPU-minutes."]}}